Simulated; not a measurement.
{"formula": "TiNi9Al2", "space_group": "P4/mmm", "property": "relaxed structure and formation energy", "method": {"name": "r²SCAN", "program": "dft", "known_error": "On magnetic metals in our tests, it missed measured formation enthalpies by 0.08 eV per atom and volumes by 2% on average. Its competing phases and elements may have used any of our builds. Put on one zero, their energies agreed within 0.13 meV per atom in nine of ten, but about one magnetic run in fifty ended in another state."}, "notes": ["A learned potential took the relaxation's first steps, and DFT finished it. No distortion of lower symmetry was looked for, except any that an order of spins or orbitals brings, so the crystal may be unstable against one.", "The hull is built from a list of measured and predicted phases of these elements, in the same method. Most of those were relaxed by a learned potential and then loosely by DFT, which in a few left the potential's cell as it was.", "In our tests the cohesive energies of 22 transition metals missed by 0.4 eV per atom on average, and a compound carries its elements' errors in proportion.", "The states at the Fermi level are averaged over about 0.1 eV.", "A label such as Ni1 counts that element's sites, in the structure's order.", "The formation energy is relative to ω-Ti (lower in r²SCAN than its usual form), ferromagnetic fcc Ni and fcc Al.", "Our list of phases has no other structure of this formula, so none was compared."], "caution": "Some of these results are doubtful; see the notes after them.", "structure": {"cell": {"a": 3.547, "c": 10.573}, "sites": [["Ti", "1a", 0, 0, 0], ["Ni", "1c", 0.5, 0.5, 0], ["Ni", "2e", 0, 0.5, 0.5], ["Ni", "2h", 0.5, 0.5, 0.335], ["Ni", "4i", 0, 0.5, 0.1693], ["Al", "2g", 0, 0, 0.3358]], "relaxed_in": "r²SCAN", "before_relaxation": {"source": "a calculated one from the Alexandria database", "space_group": "P4/mmm", "cell": {"a": 3.584, "c": 10.7}, "sites": [["Ti", "1a", 0, 0, 0], ["Ni", "1c", 0.5, 0.5, 0], ["Ni", "2e", 0, 0.5, 0.5], ["Ni", "2h", 0.5, 0.5, 0.3344], ["Ni", "4i", 0, 0.5, 0.1687], ["Al", "2g", 0, 0, 0.3355]]}}, "values": {"formation_energy_eV_per_atom": -0.444, "energy_above_hull_meV_per_atom": 0, "cohesive_energy_eV_per_atom": 4.92, "band_gap_eV": 0.0, "states_at_fermi_level_per_eV_per_atom": 0.61, "unenhanced_sommerfeld_coefficient_mJ_per_K2_per_mol_of_atoms": 1.45, "density_g_per_cm3": 7.86, "volume_Å3_per_atom": 11.09, "magnetic_order": "ferromagnetic", "kind_of_order_is_decided_in_this_method": false, "net_moment_μB_per_formula_unit": 1.67, "dimensions_of_bonding": 3, "is_polar": false, "nearest_neighbours_Å": {"Ni–Al": 2.48, "Ni–Ni": 2.49, "Ti–Ni": 2.51}, "neighbours": {"Ti": "12 Ni (4 at 2.51 and 8 at 2.52 Å) [cuboctahedron]", "Ni1": "4 Ti at 2.51 Å and 8 Ni at 2.52 Å [cuboctahedron]", "Ni2": "4 Al at 2.48 Å and 8 Ni (4 at 2.49 and 4 at 2.51 Å) [cuboctahedron]", "Ni3": "8 Ni at 2.49 Å and 4 Al at 2.51 Å [cuboctahedron]", "Ni4": "8 Ni (2 at 2.49, 4 at 2.51 and 2 at 2.52 Å), 2 Al at 2.50 Å and 2 Ti at 2.52 Å [cuboctahedron]", "Al": "12 Ni (4 at 2.48, 4 at 2.50 and 4 at 2.51 Å) [cuboctahedron]"}, "shortest_distances_of_other_pairs_Å": {"Al–Al": 3.47, "Ti–Ti": 3.55, "Ti–Al": 3.55}, "lowest_mixture_of_other_formulas": [{"formula": "TiNi12Al3", "space_group": "P4/mmm", "share_of_atoms": 0.667, "formation_energy_eV_per_atom": -0.439, "structure_is_from": "Alexandria"}, {"formula": "TiNi6Al", "space_group": "P4/mmm", "share_of_atoms": 0.333, "formation_energy_eV_per_atom": -0.454, "structure_is_from": "the Materials Project"}], "energy_above_that_mixture_meV_per_atom": 0}, "notes_on_the_results": {"notes": ["The relaxed crystal is itself among the listed phases, one from Alexandria.", "The magnetic order is undecided, since the lowest states are too close to rank with confidence. DFT often gives a metal weak moments that the real one lacks, so this one's may not be real."]}, "run_times": {"relaxation_and_ground_state": ["The learned potential PET-OMat, first guess at the structure, which DFT may not use (12 atoms): 9 s on 4 vCPUs (AMD EPYC).", "r²SCAN single point, 9 runs (12 atoms): from 9 s (324 k-points, light settings) to 28 s (324 k-points, spin-polarised, light settings) on 4 vCPUs (AMD EPYC), summing to 3.1 min.", "r²SCAN single point, 9 runs (spin-polarised): from 15 s (24 atoms, 162 k-points, light settings) to 35 s (24 atoms, 392 k-points) on 16 vCPUs (AMD EPYC), summing to 3.2 min.", "r²SCAN relaxation (12 atoms, 288 k-points, spin-polarised, 5 steps): 16 s on 16 vCPUs (AMD EPYC).", "r²SCAN single point (12 atoms, 324 k-points, spin-polarised, light settings): 4.5 min on 4 vCPUs (AMD EPYC).", "r²SCAN single point, 8 runs (24 atoms, spin-polarised, light settings): from 1.7 min to 3.3 min (both of those: 192 k-points) on 16 vCPUs (AMD EPYC), summing to 21 min.", "r²SCAN single point with band energies (12 atoms, 784 k-points, bands at 164 k-points, spin-polarised): 23 s on 16 vCPUs (AMD EPYC).", "Together these used 7.1 vCPU-hours."]}}